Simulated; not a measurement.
{"fragment": "CHCCHC", "formula": "C4H2", "covered_by": "O*, 4 in the cell, or 3.9 a nm²", "face": "Ru(0001)", "about": "Part of a network of reactions for the thermal atomic layer deposition of Ru on itself. The slab was cut from the crystal at rev-vdW-DF2's lattice (a = 2.711, c = 4.276 Å), and is 6.4 Å thick, with its lowest 50% of atoms held. In rev-vdW-DF2's tests of this slab with Cl, CO and an adatom, a finer k-mesh than the energies' moved an energy of adsorption by up to 0.01 eV (0.5%), a wider cell (where the site was the same) by 0.01 eV (0.6%), and more held layers by 0.07 eV (3.3%), where the percentages are of those energies' mean size.", "method": "Plane-wave PAW DFT in our DFT code. rev-vdW-DF2 made the structures and vibrations, from starts that learned potentials proposed, and r²SCAN+rVV10, optB88-vdW and RPBE are single points on those structures. optB88-vdW is close kin to rev-vdW-DF2, so their agreement shows little. RPBE has no dispersion, so it binds large fragments too weakly, to the slab and to each other. A star marks what is adsorbed. Energies are electronic, with no zero-point energy unless they say so. PET-MAD ran with D3 dispersion. The slab is Ru64, with its lowest 32 atoms held, in a cell of 1.02 nm² by 22.5 Å, with a dipole correction. Its k-mesh is 2×2 shifted for structures and 3×3 shifted for energies, which are extrapolated from a Gaussian smearing of 0.2 eV. Each energy had a search for lower electronic states. rev-vdW-DF2's also tested for a magnet, and the other methods have spin only where it found one. In a bond or a structure the slab's atoms are marked (s) and the layer's (l), and z is from the slab's highest atom under the layer alone. Atoms count as bonded within 1.22 times the sum of their covalent radii plus 0.1 Å, and hollows of different stacking aren't told apart. Wavenumbers are with the slab held still, so by the reduced mass the stretch of a bond to one of its atoms is too low, by up to about half where that atom is much the lighter. The layer is held still too, so the stretch of a heavy atom's bond to one of its light atoms can be several times too low. The layer's copies are spectators, and whatever the equation names is added to them. Every structure has that same count, which stay whole on the slab but are arranged anew, and its energy is taken against the layer alone, as its own search arranged it, which needn't be the lowest way. What is added can squeeze the spectators into the rest of a small cell, which can cost more than on a wide face at this coverage. Only a metal atom that is added, bare or in a complex, may bond to spectators, and not if one of its ligands is their like. Any other bond to one counts as another species, and so as another step. Whether such a layer would form, or last at a process's temperature, isn't tested here.", "the_layer_alone_in_rev-vdW-DF2": {"copies_by_their_bonds": {"O to 3 Ru": 4}}, "known_errors": ["Against 9 binding energies of H, O and small molecules on Ru, Rh and Ir, derived from measurements, the mean absolute error was 0.33 eV (29% of the mean size) in rev-vdW-DF2, 0.49 (43%) in r²SCAN+rVV10, 0.33 (29%) in optB88-vdW and 0.29 (25%) in RPBE. In rev-vdW-DF2, all of them were too strong. RPBE's error is mostly that of NH₃ and two alkanes, which it binds too weakly or not at all. In rev-vdW-DF2, 7 differences between them of over 0.2 eV (0.61 on average) were 25% off, and 100% had the right sign. So rev-vdW-DF2 missed our pass mark (0.2 eV and 25%, with differences under 50% off and 85% right in sign). Trends between faces are barely tested. No measured case had a halogen, a precursor or a large ligand, or was on Mo or a compound.", "That check is of clean faces. Among spectators only two values were checked, water's binding among O on Ru and CO's barrier to burning among O on Rh (with 0.44 of a layer, against the measured 0.5), and the mean absolute error was 0.18 eV (20% of the mean size) in rev-vdW-DF2, 0.33 (37%) in r²SCAN+rVV10, 0.18 (21%) in optB88-vdW and 0.27 (30%) in RPBE. These are too few for a pass.", "A lower arrangement may exist. A fragment that is no step's reactant has seldom had such a start.", "Of 161 random states and tops on covered faces, a search twice as long from another seed found one lower by over 0.1 eV for 29 (18%), by 1.12 eV at most, and only a higher one for 25. It found one for 1 of the 2 that had none.", "In 14 random cases with no spin in the narrower cells, VASP's r²SCAN+rVV10 gave the saddles' heights over their two ends within 0.008 eV of this program's on average (1.0% of their mean size), and 0.04 eV at worst."], "search": "The learned potential PET-MAD relaxed 56 starts, and then 32 changes to the lowest. Some were set aside, as it broke up (3 starts). Another learned potential relaxed the lowest again. DFT relaxed 5 of the proposed structures.", "reaction": "4 CH4(g) → CHCCHC* + 7 H2(g)", "its_energy_eV": {"covered": {"rev-vdW-DF2": 4.47, "r²SCAN+rVV10": 5.02, "optB88-vdW": 4.68, "RPBE": 5.97, "range": "1.50 eV, 30% of their mean size (0.55 eV without RPBE)", "signs": "agree"}, "clean": {"rev-vdW-DF2": 3.69, "r²SCAN+rVV10": 4.09, "optB88-vdW": 3.87, "RPBE": 5.13}}, "rise_from_the_clean_face_eV": {"rev-vdW-DF2": 0.78, "r²SCAN+rVV10": 0.93, "optB88-vdW": 0.81, "RPBE": 0.84, "range": "0.15 eV, 18% of their mean size (0.15 eV without RPBE)", "signs": "agree"}, "in_rev-vdW-DF2": {"bonded": "C to 3 Ru; C to 1 Ru; C to 2 Ru (×2)", "bonded_on_the_clean_face": "C to 3 Ru; C to 1 Ru; C to 2 Ru (×2)", "bonds_to_the_slab_Å": {"C1–Ru(s)": [1.98, 2.0, 2.11], "C2–Ru(s)": [2.23], "C4–Ru(s)": [2.1, 2.19], "C5–Ru(s)": [2.09, 2.2]}, "own_bonds_Å": {"C1–C2": 1.44, "C2–H3": 1.09, "C2–C4": 1.42, "C4–C5": 1.38, "C5–H6": 1.09}, "bader_charge_e": -0.82, "bader_charges_e": {"C1": -0.45, "C2": -0.02, "H3": 0.09, "C4": -0.3, "C5": -0.25, "H6": 0.1}, "work_function_eV": {"the_layer_alone": 5.46, "with_it": 5.06}, "wavenumbers_cm-1": "218 250 315 391 425 461 505 544 637 735 808 933 998 1128 1246 1508 3045 3059", "to_the_nearest_spectators_Å": ["C1–O(l) 2.84", "C5–O(l) 2.99", "C5–O(l) 3.70"], "structure_Å": "C1 0.00 0.00 1.24; C2 -1.08 -0.37 2.10; H3 -1.01 -1.09 2.92; C4 -2.32 0.15 1.64; C5 -3.68 0.33 1.71; H6 -4.26 0.65 2.58; Ru(s) -1.40 -0.93 -0.03; Ru(s) 1.37 -0.90 0.09; Ru(s) -0.01 1.52 -0.03; Ru(s) -2.77 1.39 0.01; Ru(s) -4.15 -0.87 0.06; O(l) 1.24 -2.56 1.24; O(l) -4.10 -2.58 1.18; O(l) -6.81 2.23 1.16"}, "run_times": ["a search for a fragment's layers with the learned potential PET-MAD (82 atoms): 707 s on 16 vCPUs (AMD EPYC).", "anneals by molecular dynamics, and relaxations with a learned potential, and not DFT (68 atoms): 100 s on one shared H100.", "relaxations with a learned potential, and not DFT, 2 runs (68 to 74 atoms): 1 s each on one shared H100.", "rev-vdW-DF2 relaxation of a slab in our DFT code, 9 runs (68 to 74 atoms): 27 to 97 s each on 16 vCPUs (AMD EPYC).", "rev-vdW-DF2 single point on a slab in our DFT code, with a search for lower electronic states, 3 runs (68 to 74 atoms): 15 to 388 s each on 16 vCPUs (AMD EPYC).", "a search for a fragment's poses with the learned potential PET-MAD (70 atoms): 201 s on 16 vCPUs (AMD EPYC).", "a search for a fragment's poses among spectators with the learned potential PET-MAD (74 atoms): 145 s on 16 vCPUs (AMD EPYC).", "r²SCAN+rVV10 single point on a slab in our DFT code, with a search for lower electronic states, 2 runs (68 to 74 atoms): 116 to 135 s each on 16 vCPUs (AMD EPYC).", "optB88-vdW single point on a slab in our DFT code, with a search for lower electronic states, 2 runs (68 to 74 atoms): 42 to 53 s each on 16 vCPUs (AMD EPYC).", "RPBE single point on a slab in our DFT code, with a search for lower electronic states, 2 runs (68 to 74 atoms): 25 to 55 s each on 16 vCPUs (AMD EPYC).", "rev-vdW-DF2 force constants of an adsorbate by finite differences in our DFT code (74 atoms): 525 s on 16 vCPUs (AMD EPYC)."]}